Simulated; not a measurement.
{"formula": "TaSeO5", "space_group": "P1", "property": "electronic permittivity and Born charges", "method": {"name": "HSE06 perturbation theory, with the ions held, on the structure from r²SCAN", "program": "dft", "known_error": "In our tests of HSE06 on 19 crystals without moments, the electronic permittivity was typically 2% from the measured one, and at worst 35% too low."}, "notes": ["The indices and the reflectance, at normal incidence, hold well below the gap and above the vibrations, and the polarisability is by Clausius and Mossotti's relation. A single permittivity is a mean over directions, and the single index and the reflectance follow from the mean electronic permittivity. The principal indices are listed lowest first, and the birefringence is their spread.", "Tensors have x along a and y in the plane of a and b, and a Born tensor is that of the atom at its site's listed position, with a row for each direction of the field. An element's sites are numbered in the structure's order.", "The structure's stability wasn't tested in HSE06.", "The values leave out spin–orbit coupling.", "The remaining notes are on the crystal's structure and ground state.", "In a wide-gap oxide of Ti, V, Nb, Ta, Mo or W, the gap in r²SCAN is typically 0 to 15% below the measured edge of absorption, by our tests."], "caution": "Some of these results are doubtful; see the notes after them.", "values": {"electronic_permittivity": 3.33, "refractive_index": 1.82, "principal_refractive_indices": [1.792, 1.816, 1.863], "birefringence": 0.071, "reflectance_below_the_gap": 0.085, "electronic_polarisability_Å3_per_formula_unit": 11.3, "electronic_permittivity_tensor": [[3.27, 0.06, 0.07], [0.06, 3.28, 0.03], [0.07, 0.03, 3.42]], "born_charges_e": [{"site": "Ta1", "mean": 7.39, "tensor": [[7.68, 0.81, -0.18], [-0.19, 6.35, 1.92], [0.89, -0.53, 8.15]]}, {"site": "Ta2", "mean": 5.68, "tensor": [[3.43, 0.54, 0.2], [0.5, 6.81, -0.23], [0.37, 1.96, 6.79]]}, {"site": "Se1", "mean": 3.47, "tensor": [[4.26, -0.24, 0.04], [0.28, 3.4, -1.14], [-0.3, -1.23, 2.76]]}, {"site": "Se2", "mean": 3.92, "tensor": [[4.23, -0.08, 0.34], [0.24, 3.83, -1.02], [-0.22, -0.8, 3.69]]}, {"site": "O1", "mean": -1.34, "tensor": [[-2.1, 0.37, 0.04], [0.5, -1.09, -0.01], [0.06, -0.17, -0.82]]}, {"site": "O2", "mean": -2.28, "tensor": [[-3.57, -1.44, 1.81], [-1.32, -1.62, 0.86], [1.11, 0.79, -1.67]]}, {"site": "O3", "mean": -2.9, "tensor": [[-0.94, -0.13, -0.08], [0.12, -2.74, -2.14], [0.15, -2.26, -5.02]]}, {"site": "O4", "mean": -2.02, "tensor": [[-2.88, 1.13, -0.9], [1.09, -1.62, 0.64], [-1.03, 0.8, -1.57]]}, {"site": "O5", "mean": -1.97, "tensor": [[-0.62, 0.04, -0.04], [0.11, -3.78, 1.02], [-0.06, 1.41, -1.49]]}, {"site": "O6", "mean": -1.81, "tensor": [[-1.02, -0.49, 0.25], [-0.79, -2.79, 1.1], [0.42, 0.96, -1.61]]}, {"site": "O7", "mean": -1.22, "tensor": [[-1.19, -0.01, 0.02], [-0.02, -0.98, -0.03], [0.11, -0.12, -1.49]]}, {"site": "O8", "mean": -2.13, "tensor": [[-3.34, 1.22, -1.54], [1.23, -1.44, 0.8], [-1.05, 0.64, -1.6]]}, {"site": "O9", "mean": -2.9, "tensor": [[-1.34, -0.73, -0.9], [-0.88, -2.73, -2.31], [-1.25, -2.1, -4.64]]}, {"site": "O10", "mean": -1.89, "tensor": [[-2.59, -0.98, 0.94], [-0.85, -1.6, 0.56], [0.81, 0.65, -1.48]]}]}, "structure": {"cell": {"a": 5.283, "b": 6.853, "c": 7.199, "alpha": 104.32, "beta": 111.78, "gamma": 104.52}, "sites": [["Ta", "1a", 0, 0, 0], ["Ta", "1a", 0.4033, 0.5065, 0.5097], ["Se", "1a", 0.4036, 0.1203, 0.7352], ["Se", "1a", 0.5758, 0.8408, 0.2468], ["O", "1a", 0.1109, 0.5727, 0.5155], ["O", "1a", 0.2239, 0.1607, 0.8874], ["O", "1a", 0.229, 0.2152, 0.2868], ["O", "1a", 0.272, 0.833, 0.0527], ["O", "1a", 0.5104, 0.3721, 0.7348], ["O", "1a", 0.4649, 0.6073, 0.276], ["O", "1a", 0.7304, 0.053, 0.4652], ["O", "1a", 0.7217, 0.1501, 0.9455], ["O", "1a", 0.7427, 0.7656, 0.7288], ["O", "1a", 0.789, 0.8129, 0.1313]], "relaxed_in": "r²SCAN", "starting_structure": "a calculated one from the Alexandria database"}, "ground_state": {"method": "r²SCAN", "program": "dft", "energy_above_hull_meV_per_atom": 88, "magnetic_order": "none"}, "notes_on_the_results": {"notes": ["Those differ slightly, which adds to the error of any difference between the runs, and can by itself fail a check.", "The field's k-mesh was a little too coarse. So HSE06's response is corrected by two thirds of the change that r²SCAN shows from that mesh to a converged one, since HSE06's electronic permittivity changed by about that share in our tests. Uncorrected, the mean electronic permittivity is 3.29."]}, "run_times": {"this_property": ["HSE06 single point (14 atoms, 12 k-points): 11 s on 16 vCPUs (AMD EPYC).", "HSE06 DFPT permittivity and Born charges with their ground state (14 atoms, 12 k-points): 5.0 min on 16 vCPUs (Intel Xeon).", "r²SCAN DFPT permittivity and Born charges with their ground state (14 atoms, 12 k-points): 65 s on 16 vCPUs (Intel Xeon).", "r²SCAN DFPT permittivity and Born charges with their ground state (14 atoms, 48 k-points, further k-points of its own for the field's response): 18 s on 16 vCPUs (Intel Xeon).", "Together these used 1.7 vCPU-hours."]}}